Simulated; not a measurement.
{"formula": "NbMnRuSn", "space_group": "F-43m", "property": "magnetic ordering temperature, exchange couplings and magnons", "method": {"name": "r²SCAN linear response, with a classical Monte Carlo", "program": "The DFT code and UppASD 6.0.2"}, "notes": ["The spins are turned slightly, with all the electrons free to relax, and the energy is mapped on E = −Σ J e·e over pairs of unit vectors, so a positive J favours parallel spins.", "The model leaves out anisotropy, which can hold a collinear order against a small gain.", "The Curie–Weiss temperature is much rougher than an ordering temperature, and can have the wrong sign where couplings compete.", "A coupling's neighbours are the number of such pairs that an atom of its first site has, on average.", "The values leave out spin–orbit coupling.", "The remaining notes are on the crystal's structure and ground state.", "r²SCAN can give a metal moments that are too large, or that the real one lacks, and can choose the wrong order."], "caution": "Some of these results are doubtful; see the notes after them.", "values": {"neel_temperature_K": null, "mean_field_temperature_K": null, "curie_weiss_temperature_K": -532, "model_keeps_the_order": false, "magnon_bandwidth_meV": null, "mean_spins_with_what_they_induce_μB": {"Mn": 3.34}, "chief_couplings": [{"pair": "Mn–Mn", "distance_Å": 4.51, "neighbours": 12, "spins": "67% opposed", "J_meV": -19.2}, {"pair": "Mn–Mn", "distance_Å": 6.37, "neighbours": 6, "spins": "parallel", "J_meV": 15.9}, {"pair": "Mn–Mn", "distance_Å": 7.81, "neighbours": 8, "spins": "parallel", "J_meV": -1.2}, {"pair": "Mn–Mn", "distance_Å": 7.81, "neighbours": 16, "spins": "opposed", "J_meV": -0.7}, {"pair": "Mn–Mn", "distance_Å": 9.01, "neighbours": 8, "spins": "parallel", "J_meV": 1.3}, {"pair": "Mn–Mn", "distance_Å": 9.01, "neighbours": 4, "spins": "parallel", "J_meV": 0.7}, {"pair": "Mn–Mn", "distance_Å": 10.08, "neighbours": 24, "spins": "67% opposed", "J_meV": 0.5}]}, "structure": {"cell": {"a": 6.374}, "sites": [["Nb", "4a", 0, 0, 0], ["Mn", "4c", 0.25, 0.25, 0.25], ["Ru", "4d", 0.75, 0.75, 0.75], ["Sn", "4b", 0.5, 0.5, 0.5]], "relaxed_in": "r²SCAN", "starting_structure": "a calculated one from the Open Quantum Materials Database"}, "ground_state": {"method": "r²SCAN", "program": "dft", "energy_above_hull_meV_per_atom": 83, "magnetic_order": "antiferromagnetic"}, "notes_on_the_results": {"notes": ["In this calculation it is a metal. The moment on Ru (0.15 μB) counts as induced, and not as a spin. Induced moments are by Hirshfeld's partitioning.", "All of one atom's couplings add up to: Mn +168 meV. In such a sum each counts as positive where it favours this order. The model fades them out between 12 and 24 Å, and each sum is of the faded ones, though the chief couplings are given whole. Pairs that the crystal's symmetry relates have different couplings in this order, which no Heisenberg model on a rigid lattice would give. One cause may be that the order strains the cell, so that the pairs' lengths differ from those listed by up to 0.03 Å. The couplings are therefore averaged, and then add up to: Mn +192 meV. In the model, parallel spins lie 165 meV per spin above this order, with the structure held.", "In the model this order is stable against every small turn, so no spiral, canting or other order lies lower. That is for the averaged couplings. With those that were calculated, a small turn lowers this order's energy markedly, so a canted state or another order may lie lower.", "In a classical Monte Carlo (UppASD) it orders at 535 K, against 742 K in mean field. Couplings that oppose this order cancel 35% of those that favour it. The Monte Carlo's figure is sensitive to errors in that share.", "Magnons, by UppASD's linear spin-wave theory without anisotropy: their band is 164 meV wide, and long waves travel at 64 km/s in the fastest direction. The long waves' speed in the slowest direction couldn't be settled. The higher magnons would be broadened by the electrons' spin flips.", "Since the couplings that were calculated leave this order far from stable, neither its ordering temperatures nor its magnons count as values.", "The response is on a k-mesh of 864 points, with a smearing of 0.1 eV.", "A metal's distant couplings converge slowly. In our test on 142 metals of up to 16 atoms, by the force theorem, a k-mesh 1.5 times as fine, with the couplings faded out by 36 Å, changed the mean-field temperature by a median 1%. It changed those stiffnesses and magnon speeds that we would give as values by a median 3%, and one in ten by over 14%, and it reversed the order's stability against small turns in 9 of the metals.", "The remaining notes are on the crystal's structure and ground state.", "In its magnetic order, a distortion strains the crystal by up to 0.4%, which is averaged out in the structure that is given."]}, "run_times": {"this_property": ["r²SCAN single point (8 atoms, 108 k-points, spin-polarised, light settings): 10 s on 4 vCPUs (Intel Xeon).", "r²SCAN single point with exchange couplings (8 atoms, 864 k-points, spin-polarised): 4.4 min on 16 vCPUs (Intel Xeon).", "UppASD, classical Heisenberg Monte Carlo temperature scan with the model's ground state and spin waves (2 spins and 934 couplings per cell, supercells of some thousands of spins): 7.6 min on 2 vCPUs (AMD EPYC).", "Together these used 87 vCPU-minutes."]}}